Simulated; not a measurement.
{"formula": "Se2S", "space_group": "P1", "property": "refractive index and optical absorption", "method": {"name": "r²SCAN+rVV10 by independent particles, moved to HSE06's gap, without excitons, local fields, phonons or spin–orbit coupling", "program": "dft", "known_error": "In our tests on 54 crystals with direct gaps over 1.2 eV, it missed the refractive index measured below the gap by 3% on average, while Abbe numbers were about a quarter too high, and absorption near the edge was often only half the measured."}, "notes": ["Local fields would lower the index and the absorption most for light polarised perpendicular to its chains.", "The onsets share the error of HSE06's gap. In our tests on 150 semiconductors to which it gave 1 to 4 eV, HSE06 missed the measured gap by 0.3 eV on average, and was up to about 1 eV too narrow in ionic ones.", "Coordinates of k are in the reciprocal axes of the conventional cell.", "The remaining notes are on the crystal's structure and ground state.", "The gap in r²SCAN+rVV10 is typically 20 to 30% too narrow, by our tests."], "caution": "Some of these results are doubtful; see the notes after them.", "structure": {"cell": {"a": 4.681, "b": 4.646, "c": 8.367, "alpha": 86.82, "beta": 70.66, "gamma": 85.27}, "sites": [["Se", "1a", 0, 0, 0], ["Se", "1a", -0.0009, 0.3594, 0.3966], ["Se", "1a", 0.3167, 1.0237, 0.4926], ["Se", "1a", 0.7984, 0.6817, 0.8636], ["S", "1a", 0.6353, 0.3498, 0.0663], ["S", "1a", 0.5599, 0.3081, 0.5997]], "relaxed_in": "r²SCAN+rVV10", "starting_structure": "a calculated one from the Alexandria database"}, "values": {"refractive_index_at_long_wavelengths": 2.51, "electronic_permittivity": 6.3, "refractive_index_at_589_nm": 2.77, "refractive_index_at_589_nm_by_polarisation": {"perpendicular to the ab plane": 2.45, "at 43° from b": 2.81, "at 38° from a": 3.02}, "birefringence_at_long_wavelengths": 0.414, "birefringence_at_589_nm": 0.566, "abbe_number": null, "onset_of_direct_absorption_at_1_per_μm_eV": 2.55, "onset_above_band_gap_eV": 0.14, "onset_of_direct_absorption_at_10_per_μm_eV": 2.95, "direct_absorption_at_589_nm_per_μm": 0, "efficiency_of_an_ideal_solar_cell_0.5_μm_thick_by_direct_absorption_percent": 10.9}, "ground_state": {"method": "r²SCAN+rVV10", "program": "dft", "energy_above_hull_meV_per_atom": 56, "magnetic_order": "none"}, "notes_on_the_results": {"notes": ["Every transition is moved up by 0.67 eV, which makes the least direct gap 2.50 eV, as in HSE06. The band gap in HSE06 is 2.41 eV, and without phonons nothing is absorbed between the two.", "The transition across r²SCAN+rVV10's least direct gap, at a point near k = (0.41, 0.52, 0.65), is weak: its Kane energy 2|p|²/m is 0.21 eV, as a mean over polarisations. The first transition at that point whose mean Kane energy is 1 eV or more lies 0.93 eV higher.", "Some polarisation reaches 1 per μm at 2.52 eV, and at 2.65 eV all of them do, a spread of 0.13 eV. The first polarisation lies at 40° from a and the last at 38° from c, 88° apart.", "Up to 9 eV, the mean ε₂, smoothed, has a peak of 7.7 at 4.6 eV.", "The mean index rises by 0.3499 from 656 to 486 nm, for an Abbe number of 5.1, which doesn't count, since the crystal absorbs at or near those wavelengths.", "Sunlight (AM1.5G) offers 7.4 mA/cm² above the band gap of 2.41 eV, of which a film 500 nm thick on a mirror, with no reflection at its front, absorbs 5.7 by direct transitions. With only the radiative loss of a perfect absorber with that gap, a film's efficiency would be 10.9%.", "Spin–orbit coupling, which is left out, narrows the band gap by 0.08 eV, and may move the onsets by as much.", "The remaining notes are on the crystal's structure and ground state.", "The crystal's relaxation moved far from the starting structure.", "Another structure of this formula, one built by analogy with a form of TeSe₂, in space group C2, lies 20 meV per atom below the crystal."]}, "run_times": {"this_property": ["HSE06 single point with band energies (6 atoms, 75 k-points, bands at 9 k-points): 29 s on 16 vCPUs (AMD EPYC).", "r²SCAN+rVV10 single point with independent-particle optics, 2 runs (6 atoms, 96 k-points): 37 s (1 k-point for the optics, 12 empty bands) and 7.5 min (31 empty bands) on 4 vCPUs (AMD EPYC).", "Together these used 40 vCPU-minutes."]}}